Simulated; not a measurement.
{"reaction": "PdCp(allyl) → Pd(allyl) + Cp", "what": "Loss of Cp from (allyl)(cyclopentadienyl)palladium as a radical, in the gas", "ligands": {"Cp": "cyclopentadienyl", "allyl": "allyl"}, "about": "Each species is calculated as one uncharged molecule in vacuum, in its lowest form found, whatever its form in a real solid, liquid or vapour. Molecules are chosen to fill series, and some have never been made.", "series": ["Loss of Cp from MCp(allyl) as a radical, in the gas", "Loss of X from Pd(allyl)X as a radical, in the gas"], "method": {"program": "The DFT code, in Gaussian basis sets, with all electrons and scalar relativity (X2C).", "structures": "Shapes, conformers and spins were searched with the learned potential OrbMol-v2. The lowest few of each spin were then relaxed in PBE0-D3(BJ), which also gave the harmonic vibrations. That used x2c-TZVPPall on C and H, and the energies' basis on other atoms.", "energies": "Single points on those structures, each with a search for lower electronic states, in x2c-TZVPPall (quadruple zeta from K on) with added diffuse functions, and with no counterpoise correction. Open shells are unrestricted, and so is a singlet where that lowers it. Each species has the spin that is lowest in ωB97M-V, which is the main method. ωB97M(2) is a double hybrid. Its second-order term can fail badly for a partly filled d shell, above all in the first row.", "CCSD(T)": "On restricted Hartree–Fock orbitals, in x2c-TZVPPall, plus MP2's change on going to x2c-QZVPPall with added diffuse functions. Hf to Hg instead have cc-pwCVTZ-PP and cc-pwCVQZ-PP, with core potentials. The valence is correlated, with any shells just under it, and the rest is frozen. It isn't extrapolated to a complete basis.", "thermal_terms": "An ideal gas at 1 bar, of rigid rotors with PBE0-D3(BJ)'s unscaled harmonic vibrations. The entropy of modes under about 100 cm⁻¹ is damped by Grimme's formula. Only one conformer counts, so entropies and free energies of floppy molecules are rough. All the methods share these terms, and the spin–orbit shift.", "charges_and_bond_orders": "Intrinsic charges and spin populations come from the DFT code's own form of intrinsic atomic orbitals, and bond orders are Wiberg–Mayer indices in similar orbitals.", "spin_orbit_coupling": "Its shift is that of self-consistent two-component PBE0, in a triple-zeta basis with spin–orbit core potentials on heavy atoms. A light degenerate radical has its first-order lowering instead, and a free F, Cl or Br atom has its hydride's shift plus that lowering (an atom's from the DFT code's built-in PBE atom)."}, "check_against_measurements": "This reaction counts as unchecked, as the check had too few cases like it. On 30 measured transition metals' bond enthalpies (nearly all to F, Cl or methyl, and none of them to Zr or Hf), ωB97M-V is off by a mean of 18 kJ/mol (4.8%), and passes the marks that were set beforehand.", "check_of_the_search": "Of 139 random reactions that were searched again, with 2.5 times the effort and other random starts, 0 of 263 species and 2 of 32 saddles came out over 4 kJ/mol lower. The largest fall in a barrier was 41 kJ/mol (13%). The reaction enthalpies moved by a mean of 0.1 kJ/mol (0.04%). That leaves out 1 whose repeat hadn't ended.", "doubts": ["Some of these results are doubtful; see the notes after them."], "products_less_reactants": {"enthalpy_at_298_K_kJ_per_mol": {"ωB97M-V": 303.3, "PBE0-D3(BJ)": 308.2, "r²SCAN-D4": 320.0, "ωB97M(2)": 349.5, "CCSD(T)": 348.2}, "agreement": "The 5 values agree on its sign. They span 46 kJ/mol, or 15% of ωB97M-V's.", "its_parts_kJ_per_mol": {"ωB97M-V electronic energy": 318.9, "spin–orbit shift": 0.2, "PBE0-D3(BJ) zero-point energy": -20.5, "heating to 298 K": 4.7}, "PBE0-D3(BJ)_entropy_at_298_K_J_per_mol_K": 210, "ωB97M-V_Gibbs_energy_at_1_bar_kJ_per_mol": {"298 K": 241, "500 K": 198, "700 K": 156}, "D3(BJ)_dispersion's_part_of_PBE0's_value_kJ_per_mol": 14.3}, "the_broken_bond_in_PBE0-D3(BJ)": {"ligand": "Cp", "binds": "by 5 of its 5 possible donor atoms", "distances_Å": {"Pd–C": [2.273, 2.274, 2.287, 2.411, 2.414]}, "sum_of_those_bonds'_orders": 0.74, "ligand's_intrinsic_charge_e": -0.51, "ligand's_Bader_charge_e": -0.3, "electronic_energy_to_part_the_unrelaxed_fragments_kJ_per_mol": 350, "their_relaxation_afterwards_kJ_per_mol": {"the rest": -14, "the ligand": -11}}, "ceilings_on_the_rate": {"method": "A rough ceiling, as no path was searched: the equilibrium constant, times the rate at which the two products would rejoin if every collision of hard spheres 5 Å across did so, and at most kT/h. A barrier to rejoining, a change of spin or the need to line up makes the real rate lower, perhaps by powers of ten. It's the forward rate alone, in the high-pressure limit, so a small molecule at a reactor's pressure can be far slower, and a surface far faster. The rates aren't checked against measurements, and an error of 10 kJ/mol changes one 8-fold at 300 °C. The methods share their entropies, whose error can be tenfold too, and isn't in the spread.", "200 °C": {"log10_of_the_rate_per_s": {"PBE0-D3(BJ)": -13.3, "r²SCAN-D4": -14.6, "ωB97M(2)": -17.8, "CCSD(T)": -17.7}, "spread_across_methods_in_powers_of_ten": 5.1, "in_ωB97M-V": {"set_by": "the products' parting", "ΔH_kJ_per_mol": 303, "log10_of_the_prefactor_of_exp(−ΔH/RT)_per_s": 20.8}}, "300 °C": {"log10_of_the_rate_per_s": {"PBE0-D3(BJ)": -7.3, "r²SCAN-D4": -8.4, "ωB97M(2)": -11.1, "CCSD(T)": -11.0}, "spread_across_methods_in_powers_of_ten": 4.2, "in_ωB97M-V": {"set_by": "the products' parting", "ΔH_kJ_per_mol": 303, "log10_of_the_prefactor_of_exp(−ΔH/RT)_per_s": 20.7}}, "400 °C": {"log10_of_the_rate_per_s": {"PBE0-D3(BJ)": -3.2, "r²SCAN-D4": -4.1, "ωB97M(2)": -6.4, "CCSD(T)": -6.3}, "spread_across_methods_in_powers_of_ten": 3.6, "in_ωB97M-V": {"set_by": "the products' parting", "ΔH_kJ_per_mol": 302, "log10_of_the_prefactor_of_exp(−ΔH/RT)_per_s": 20.6}}}, "species": [{"species": "PdCp(allyl)", "name": "(allyl)(cyclopentadienyl)palladium", "formula": "C8H10Pd", "spin": "singlet", "spins_tried": ["singlet", "triplet"], "starts_relaxed": {"by the learned potential": 38, "by DFT, until clearly higher": 3}, "in_PBE0-D3(BJ)": {"bonds_to_the_centre": [{"ligand": "Cp", "count": 1, "binds": "by 5 of its 5 possible donor atoms", "distances_Å": {"Pd–C": [2.273, 2.274, 2.287, 2.411, 2.414]}, "sum_of_those_bonds'_orders": 0.74, "ligand's_intrinsic_charge_e": -0.51}, {"ligand": "allyl", "count": 1, "binds": "by 3 of its 3 possible donor atoms", "distances_Å": {"Pd–C": [2.066, 2.117, 2.117]}, "sum_of_those_bonds'_orders": 1.34, "ligand's_intrinsic_charge_e": -0.2}], "angles_degrees": {"Cp–Pd–allyl": [175]}, "centre's_charge_e": {"intrinsic": 0.72, "Bader": 0.37}, "dipole_moment_D": 1.22, "highest_filled_level_eV": -5.47, "orbital_gap_eV": 4.35, "zero_point_energy_kJ_per_mol": 405.0, "entropy_at_298_K_J_per_mol_K": 392, "strongest_harmonic_infrared_bands_[cm⁻¹,km/mol]": [[283, 16], [567, 17], [784, 95], [1040, 33], [1399, 22]], "atoms_Å": "Pd 0.000 0.000 0.000; C -2.077 -0.311 -0.872; C -1.760 -1.613 -0.356; C -0.640 -2.080 -1.038; C -0.251 -1.075 -1.988; C -1.200 -0.026 -1.947; H -2.914 0.297 -0.563; H -2.281 -2.114 0.445; H -0.127 -3.014 -0.868; H 0.566 -1.159 -2.688; H -1.220 0.848 -2.577; C 1.998 0.525 0.461; C 1.187 0.497 1.616; C 0.067 1.357 1.624; H 2.177 1.463 -0.053; H 2.764 -0.231 0.332; H 1.295 -0.287 2.357; H 0.136 2.342 1.174; H -0.678 1.251 2.403"}}, {"species": "Pd(allyl)", "name": "(allyl)palladium", "formula": "C3H5Pd", "spin": "doublet", "⟨S²⟩_in_ωB97M-V": 0.76, "spins_tried": ["doublet", "quartet"], "starts_relaxed": {"by the learned potential": 30, "by DFT, until clearly higher": 2}, "in_PBE0-D3(BJ)": {"bonds_to_the_centre": [{"ligand": "allyl", "count": 1, "binds": "by 3 of its 3 possible donor atoms", "distances_Å": {"Pd–C": [2.092, 2.245, 2.246]}, "sum_of_those_bonds'_orders": 1.2, "ligand's_intrinsic_charge_e": -0.33}], "centre's_charge_e": {"intrinsic": 0.33, "Bader": 0.16}, "centre's_intrinsic_spin_population": 0.34, "dipole_moment_D": 1.09, "highest_filled_level_eV": -4.54, "orbital_gap_eV": 2.78, "zero_point_energy_kJ_per_mol": 179.2, "entropy_at_298_K_J_per_mol_K": 316, "strongest_harmonic_infrared_bands_[cm⁻¹,km/mol]": [[786, 59], [823, 38], [1216, 31], [1517, 43], [3148, 14]], "atoms_Å": "Pd 0.000 0.000 0.000; C 0.575 1.596 1.469; C 1.636 1.114 0.678; C 1.698 1.282 -0.720; H -0.024 2.436 1.134; H 0.559 1.385 2.530; H 2.391 0.494 1.154; H 1.170 2.099 -1.199; H 2.512 0.840 -1.277"}}, {"species": "Cp", "name": "cyclopentadienyl radical", "formula": "C5H5", "smiles": "[CH]1C=CC=C1", "spin": "doublet", "⟨S²⟩_in_ωB97M-V": 0.767}], "notes_on_the_results": {"doubts": ["ωB97M-V's reaction energy is 45 kJ/mol below CCSD(T)'s 364 (both electronic), so the main value is unsure."]}, "run_times": ["search over shapes, conformers and spins, with the learned potential OrbMol-v2, 3 runs (9 to 19 atoms): 19 to 121 s each on 4 vCPUs (AMD EPYC).", "PBE0-D3(BJ) relaxations and vibrations, in the DFT code (19 atoms): 261 s on 8 vCPUs (AMD EPYC).", "single points in four functionals, with PBE0's charges and bond orders, in the DFT code (19 atoms): 153 s on 8 vCPUs (AMD EPYC).", "PBE0-D3(BJ) relaxations and vibrations, in the DFT code, 2 runs (9 to 10 atoms): 28 to 248 s each on 4 vCPUs (AMD EPYC).", "single points in four functionals, with PBE0's charges and bond orders, in the DFT code, 2 runs (9 to 10 atoms): 54 to 230 s each on 4 vCPUs (AMD EPYC).", "PBE0 single points without and with spin–orbit coupling, in the DFT code (19 atoms): 12 s on 8 vCPUs (AMD EPYC).", "CCSD(T) in a triple-zeta basis, and MP2 in a quadruple-zeta one, in the DFT code (19 atoms): 344 s on 32 vCPUs (AMD EPYC).", "PBE0 single points without and with spin–orbit coupling, in the DFT code, 2 runs (9 to 10 atoms): 14 to 67 s each on 4 vCPUs (AMD EPYC).", "CCSD(T) in a triple-zeta basis, and MP2 in a quadruple-zeta one, in the DFT code, 2 runs (9 to 10 atoms): 66 to 309 s each on 8 vCPUs (AMD EPYC).", "PBE0-D3(BJ) single points of the two unrelaxed fragments, in the DFT code (9 atoms): 18 s on 4 vCPUs (AMD EPYC)."]}